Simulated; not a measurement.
{"formula": "MgPdAu2", "space_group": "P4/mmm", "property": "Mössbauer parameters", "of": {"nucleus": "197Au"}, "method": {"name": "r²SCAN", "program": "dft", "known_error": "Those of linear gold(I) were 11 to 38% too small, and those of square-planar gold(III) up to 1.9 mm/s off, most of all where the measured one is near zero."}, "notes": ["Spin–orbit coupling is left out, which can move the gradients at and beside Au. In our tests it moved some heavy elements' by next to nothing, and Bi's in Bi₂Se₃ by over half."], "values": {"sites": {"Au": {"isomer_shift_mm_per_s": null, "quadrupole_splitting_mm_per_s": -1.48, "Vzz_1e21_V_per_m2": -13.0, "asymmetry": 0.67, "Vzz_axis": "at right angles to c"}}}, "structure": {"cell": {"a": 4.019, "c": 4.051}, "sites": [["Mg", "1a", 0, 0, 0], ["Pd", "1c", 0.5, 0.5, 0], ["Au", "2e", 0, 0.5, 0.5]], "relaxed_in": "r²SCAN", "starting_structure": "a calculated one from the Alexandria database"}, "ground_state": {"method": "r²SCAN", "program": "dft", "energy_above_hull_meV_per_atom": 0, "magnetic_order": "none"}, "notes_on_the_results": {"notes": ["The parameters are for atoms at rest. Velocities are for the γ ray of 77.3 keV. The splitting has the sign of eQVzz, for the ground level's tabulated quadrupole moment Q of +547 mb (Stone, IAEA, INDC(NDS)-0833, 2021).", "At Au the isomer shift comes out as +1.76 mm/s.", "By Löwdin's projections in the DFT code, Au's d orbitals hold 9.77 electrons, and dxy + dx²−y² − (dxz + dyz)/2 − dz² is +0.02, with z along the axis of Vzz. These counts move charge from anions to cations, so they compare only between sites with like neighbours, and to about 0.03 electron. A positive imbalance makes Vzz more positive, but uneven p orbitals, which aren't counted, often outweigh it.", "The isomer shift is against a source in Pt, from the density at the nucleus by a straight line that is fitted to the measured shifts of 12 sites. It misses those by nearly a fifth of their range, so the shift isn't given as a value."]}, "run_times": {"this_property": ["r²SCAN single point with electric field gradients (4 atoms, 14,896 k-points): 85 s on 4 vCPUs (Intel Xeon).", "r²SCAN single point with electric field gradients on a coarser k-mesh as a check (4 atoms, 5,600 k-points): 20 s on 4 vCPUs (Intel Xeon).", "r²SCAN single point (4 atoms, 3,168 k-points): 20 s on 4 vCPUs (AMD EPYC).", "Together these used 8.3 vCPU-minutes."]}}